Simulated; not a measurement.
{"formula": "Na2CoGa2O6", "space_group": "C2/m", "property": "effective masses", "method": {"name": "r²SCAN+U without spin–orbit coupling or phonons, as the bare bands' conductivity masses, averaged over each edge's carriers at 300 K", "program": "The DFT code and BoltzTraP2 26.3.1"}, "notes": ["A carrier's mass is the harmonic mean over directions.", "The distance to the next band is the least at one k-point, among the states within 0.1 eV of the edge.", "The moments are held in their order, which a real crystal may have lost at 300 K. Another order, even of nearly the same energy, can halve or double a heavy mass.", "Values are capped at 50 mₑ. A heavier mass is only rough, and the interpolation's noise can make it far too light.", "These masses can depend strongly on the U, and with the same U two codes differed by a quarter in one of our tests. Real carriers in such a crystal may hop as small polarons, which are left out.", "The remaining notes are on the crystal's structure and ground state.", "In our tests on oxides, the gap in r²SCAN with a U missed measured ones by 0.5 eV on average, and was about as often too wide as too narrow.", "r²SCAN+U can choose the wrong magnetic order, or give one to a crystal that really has none."], "caution": "Some of these results are doubtful; see the notes after them.", "values": {"electron_mass_mₑ": 9.9, "electron_masses_by_direction_mₑ": {"along a": 3.9, "along b": 26, "normal to the ab plane": "over 50"}, "electron_density_of_states_mass_mₑ": 8.9, "effective_density_of_conduction_states_at_300_K_per_cm3": 6.6e+20, "distance_to_the_next_conduction_band_of_its_spin_eV": 0.09, "hole_mass_mₑ": 2.6, "hole_masses_by_direction_mₑ": {"along b": 1.4, "at 19° from the normal to the ab plane": 3.0, "at 19° from a": 13}, "hole_density_of_states_mass_mₑ": 3.4, "effective_density_of_valence_states_at_300_K_per_cm3": 1.6e+20, "distance_to_the_next_valence_band_of_its_spin_eV": 0.12}, "structure": {"cell": {"a": 5.058, "b": 8.682, "c": 5.663, "beta": 107.09}, "sites": [["Na", "4g", 0, 0.1666, 0], ["Co", "2c", 0, 0, 0.5], ["Ga", "4h", 0, 0.3348, 0.5], ["O", "4i", 0.2555, 0, 0.3147], ["O", "8j", 0.2195, 0.1616, 0.6871]], "relaxed_in": "r²SCAN+U (U = 2.3 eV on Co)", "starting_structure": "a calculated one from the Alexandria database"}, "ground_state": {"method": "r²SCAN+U", "program": "dft", "energy_above_hull_meV_per_atom": 31, "magnetic_order": "antiferromagnetic"}, "notes_on_the_results": {"notes": ["Electrons: 3.88 mₑ along a, 25.5 along b and 150 normal to the ab plane, with a harmonic mean of 9.88. Their density-of-states mass, with all bands and valleys, is 8.87 mₑ. At the edge's own wavevector, the next band of its spin lies 0.32 eV higher. Among the states within 0.1 eV of the edge, that vertical distance falls to about 0.09 eV.", "The magnetic cell is twice as large as the crystal's primitive cell. That folds the bands, so the next band can be the same one, brought from another wavevector."], "on_the_method": {"known_error": "We have no test on magnets or on bands as narrow as its electrons', whose masses depend strongly on the functional and the U, and whose real carriers often hop as small polarons."}}, "run_times": {"this_property": ["r²SCAN+U single point with band energies, 5 runs (22 atoms, 180 k-points, spin-polarised): from 20 s (bands at 76 k-points) to 77 s (bands at 291 k-points) on 16 vCPUs, summing to 4.6 min.", "BoltzTraP2, band interpolation and Boltzmann transport (22 atoms, 18 bands, 531 irreducible k-points): 10 s on 4 vCPUs (AMD EPYC).", "Together these used 74 vCPU-minutes."]}}